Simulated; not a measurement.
{"formula": "Mn2PuO6", "space_group": "Pnnm", "property": "Bader charges", "method": {"name": "r²SCAN+U (U = 1.7 eV on Mn and 1 eV on Pu), with Bader's analysis of the density", "program": "our DFT code", "known_error": "In our tests on over 100 crystals, our DFT code's and VASP's mean charges of an element differed by 0.01 e in the median, and by about 0.3 e at most, in perchlorates, where our DFT code's match a calculation with all the electrons."}, "notes": ["Sites are numbered by element in the order of the structure's list, and are given only where an element's atoms differ by 0.05 e or more.", "A Bader charge is not an oxidation state: in a salt it's usually smaller, and in an alloy it also counts how the atoms share the space.", "Our own script averages the atoms' charges, and gives any maximum of the density on a bond between two like atoms of a non-metal or metalloid to those atoms.", "The values leave out spin–orbit coupling.", "The remaining notes are on the crystal's structure and ground state.", "In our tests on oxides, the gap in r²SCAN with a U missed measured ones by 0.5 eV on average, and was about as often too wide as too narrow.", "r²SCAN+U can choose the wrong magnetic order, or give one to a crystal that really has none."], "caution": "The crystal's structure or ground state is in some doubt; see the notes after the results.", "structure": {"cell": {"a": 4.729, "b": 5.086, "c": 9.22}, "sites": [["Mn", "4e", 0, 0, 0.2016], ["Pu", "2c", 0, 0.5, 0], ["O", "4g", 0.2035, 0.1875, 0], ["O", "8h", 0.2281, 0.6952, 0.176]], "relaxed_in": "r²SCAN+U (U = 1.7 eV on Mn and 1 eV on Pu)", "starting_structure": "a calculated one from the Alexandria database"}, "values": {"mean_charges_e": {"Mn": 1.85, "Pu": 2.64, "O": -1.06}, "charges_of_unlike_sites_e": {"O1": -0.94, "O2": -1.12}, "mean_basin_volumes_Å3": {"Mn": 8.3, "Pu": 14.1, "O": 13.4}}, "ground_state": {"method": "r²SCAN+U", "program": "our DFT code", "energy_above_hull_meV_per_atom": 233, "magnetic_order": "ferromagnetic"}, "notes_on_the_results": {"notes": ["The remaining notes are on the crystal's structure and ground state.", "The ground state's moments on plutonium are the spins alone, without the orbital moments that spin–orbit coupling brings. The real moments on plutonium, and their order, may be quite different, or they may vanish."]}, "run_times": {"this_property": ["Our DFT code, r²SCAN+U single point with Bader charges (18 atoms, 180 k-points, spin-polarised): 43 s on 16 vCPUs (Intel Xeon)."]}}